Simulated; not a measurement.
{"formula": "Nb2CuIn", "space_group": "P4/mmm", "property": "relaxed structure and formation energy", "method": {"name": "r²SCAN", "program": "dft", "known_error": "On alloys and other crystals with few anions or none in our tests, it missed measured formation enthalpies by 0.05 eV per atom and volumes by 1.5% on average. Its competing phases and elements may have used any of our builds. Put on one zero, their energies agreed within 0.13 meV per atom in nine of ten, but about one magnetic run in fifty ended in another state."}, "notes": ["A learned potential took the relaxation's first steps, and DFT finished it. No distortion of lower symmetry was looked for, except any that an order of spins or orbitals brings, so the crystal may be unstable against one.", "The hull is built from a list of measured and predicted phases of these elements, in the same method. Most of those were relaxed by a learned potential and then loosely by DFT, which in a few left the potential's cell as it was.", "In our tests the cohesive energies of 22 transition metals missed by 0.4 eV per atom on average, and a compound carries its elements' errors in proportion.", "The states at the Fermi level are averaged over about 0.1 eV.", "The formation energy is relative to bcc Nb, fcc Cu and tetragonal In.", "Our list of phases has no other structure of this formula, so none was compared."], "values": {"formation_energy_eV_per_atom": -0.01, "energy_above_hull_meV_per_atom": 60, "cohesive_energy_eV_per_atom": 4.8, "band_gap_eV": 0.0, "states_at_fermi_level_per_eV_per_atom": 0.81, "unenhanced_sommerfeld_coefficient_mJ_per_K2_per_mol_of_atoms": 1.9, "density_g_per_cm3": 8.85, "volume_Å3_per_atom": 17.09, "magnetic_order": "none", "list_of_orders": [{"order": "spins opposed in all of the Nb–Nb pairs at 2.77 Å (0.2 μB on Nb)", "energy_meV_per_magnetic_atom": -2.2}, {"order": "no moments", "energy_meV_per_magnetic_atom": 0}], "dimensions_of_bonding": 3, "is_polar": false, "nearest_neighbours_Å": {"Cu–In": 2.77, "Nb–Nb": 2.77}, "neighbours": {"Nb": "4 Nb at 2.77 Å, 4 Cu at 2.97 Å and 4 In at 2.97 Å [cuboctahedron]", "Cu": "4 In at 2.77 Å and 8 Nb at 2.97 Å [cuboctahedron]", "In": "4 Cu at 2.77 Å and 8 Nb at 2.97 Å [cuboctahedron]"}, "shortest_distances_of_other_pairs_Å": {"Cu–Cu": 3.91, "In–In": 3.91}, "lowest_mixture_of_other_formulas": [{"formula": "Nb3In", "space_group": "P4/mmm", "share_of_atoms": 0.423, "formation_energy_eV_per_atom": -0.085, "structure_is_from": "Alexandria"}, {"formula": "NbCu2", "space_group": "P6/mmm", "share_of_atoms": 0.375, "formation_energy_eV_per_atom": -0.02, "structure_is_by_analogy": true}, {"formula": "Nb2In5", "space_group": "P4/mbm", "share_of_atoms": 0.202, "formation_energy_eV_per_atom": -0.135, "structure_is_by_analogy": true}], "energy_above_that_mixture_meV_per_atom": 60}, "structure": {"cell": {"a": 3.911, "c": 4.469}, "sites": [["Nb", "2e", 0, 0.5, 0.5], ["Cu", "1a", 0, 0, 0], ["In", "1c", 0.5, 0.5, 0]], "relaxed_in": "r²SCAN", "before_relaxation": {"source": "a calculated one from the Alexandria database", "space_group": "P4/mmm", "cell": {"a": 3.947, "c": 4.489}, "sites": [["Nb", "2e", 0, 0.5, 0.5], ["Cu", "1a", 0, 0, 0], ["In", "1c", 0.5, 0.5, 0]]}}, "notes_on_the_results": {"notes": ["This is the lowest state found from eight collinear starts. The list's distances and energies, per Nb, are from rougher runs with fewer k-points, on the structure relaxed from parallel spins. With the two compared states relaxed and with the full k-points, none of them keeps its moments."]}, "run_times": {"relaxation_and_ground_state": ["The learned potential PET-MAD, first guess at the structure, which DFT may not use (4 atoms): 13 s on 4 vCPUs (AMD EPYC).", "r²SCAN single point, 12 runs: from 3 s (4 atoms, 490 k-points, light settings) to 27 s (8 atoms, 256 k-points, spin-polarised, light settings) on 4 vCPUs, summing to 1.7 min.", "r²SCAN single point, 2 runs (8 atoms, 1,568 k-points, spin-polarised): 19 to 21 s each on 16 vCPUs (AMD EPYC).", "r²SCAN relaxation (4 atoms, 588 k-points, 4 steps): 6 s on 4 vCPUs (AMD EPYC).", "r²SCAN relaxation, 3 runs: from 9 s (4 atoms, 3,042 k-points, 4 steps) to 17 s (4 atoms, 3,136 k-points, 5 steps) on 16 vCPUs (AMD EPYC), summing to 39 s.", "r²SCAN single point with band energies (4 atoms, 588 k-points, bands at 273 k-points): 11 s on 4 vCPUs (AMD EPYC).", "Together these used 30 vCPU-minutes."]}}